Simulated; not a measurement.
{"material": "amorphous Ge₁₅Se₆₈Te₁₇", "family": "selector and phase-change alloys", "design": {"base": "Se", "second": "Te", "second_percent": 17, "third": "Ge", "third_percent": 15, "fourth": null, "fourth_percent": 0}, "nominal_atomic_percent": {"Ge": 15.0, "Se": 68.0, "Te": 17.0}, "method": "One cell of this glass, which learned potentials quenched from the melt and DFT then relaxed. One cell's values scatter about the glass's. The melts were cooled under a load, which was chosen to bring six trial glasses near their measured densities. So fast a quench leaves more disorder than a real glass has, and the composition may really crystallise or unmix. VASP then calculated the cells in r²SCAN+rVV10 at one k-point, without spin. A cell counts as relaxed if no force is over 0.15 eV/Å. A learned potential proposes how the ions follow a strain or a field, and directions in which it slides are pinned. That can leave one cell's modulus a fifth too high. The moduli are Voigt's averages, an upper bound. Neighbours are counted within 0.4 Å of the sum of their covalent radii but not across four-membered rings, and their means are over the atoms. The mean bond length averages each kind of bond's median. The formation energy is from the elements' crystals and molecules, whose runs had their own cutoff and k-meshes, with no correction. The electrons' responses are plain r²SCAN's. The spectrum is of independent electrons on a finer mesh, with the empty bands raised by HSE06's shift. Tauc's line is fitted where α is 100,000 to 400,000 per cm. The index is at 1550 nm, from that spectrum alone. The index leaves out the defects' absorption, below the Tauc gap or under 0.25 eV in r²SCAN. A nearly gapless cell's index can be a fifth from the others'.", "check_against_measurements": {"summary": "Against measurements on chalcogenide films and glasses, this method's mean error, and its root-mean-square error in a change, were: density 3% low and 4% (32 cases, and 1 with no value); Young's modulus 14% low and 20% (32 cases); index 7% high and 11% (18 cases); dielectric constant κ 4% high and 24% (8 cases, and 2 with no value); Tauc gap 22% low and 29% (27 cases). Over amorphous materials of all sorts, they were 1% high and 2% for 50 bond lengths, and 1% high and 13% for 53 coordination numbers. Between like materials the Tauc gap did no better than predicting no change. There were too few cases to judge dielectric constant κ. No formation energy or thermal conductivity was compared.", "properties": {"density": {"bar": "met", "least_change_taken_as_resolved": "10%"}, "Young's modulus": {"bar": "missed, with an error in a change of 20%, against a bar of 13% and 44% for predicting no change", "least_change_taken_as_resolved": "22%"}, "refractive index": {"bar": "missed, with an error in a change of 11%, against a bar of 3.5% and 22% for predicting no change", "least_change_taken_as_resolved": "13%"}, "mean bond length": {"bar": "missed, with an error in a change of 2.7% among films, against a bar of 2% and 22% for predicting no change", "least_change_taken_as_resolved": "4%"}, "mean coordination number": {"bar": "missed, with an error in a change of 13% (15% among films), against a bar of 10% and 69% for predicting no change", "least_change_taken_as_resolved": "17%"}}, "failed": {"Tauc gap, between like materials": "an error in a change of 29%, against a bar of 9% and 24% for predicting no change"}}, "atoms_in_the_cell": {"Ge": 15, "Se": 68, "Te": 17}, "density_g_per_cm3": 4.526, "youngs_modulus_gpa": 16.375, "mean_coordination": 2.32, "mean_bond_length_angstrom": 2.442, "formation_energy_ev_per_atom": -0.044, "bulk_modulus_gpa": 11.913, "shear_modulus_gpa": 6.442, "failures": [], "structure_from_the_learned_potential": {"cubic_cell_side_angstrom": 14.703, "positions_angstrom": {"Ge": [[4.602, 14.144, 11.649], [12.574, 0.548, 3.939], [10.767, 2.454, 8.785], [12.488, 5.977, 2.96], [2.299, 13.791, 9.101], [5.539, 0.508, 14.536], [6.417, 2.294, 4.881], [7.491, 2.789, 1.701], [13.039, 9.825, 6.935], [8.32, 3.713, 7.48], [13.194, 4.968, 10.257], [11.845, 8.182, 9.756], [0.643, 0.261, 6.257], [12.65, 9.293, 3.971], [11.168, 13.496, 1.857]], "Se": [[3.987, 9.57, 6.711], [7.055, 9.646, 14.032], [13.687, 9.885, 1.915], [1.454, 0.936, 4.071], [13.659, 2.695, 3.611], [9.833, 2.075, 6.623], [13.884, 7.059, 9.3], [0.51, 13.348, 10.665], [6.737, 8.092, 4.484], [12.147, 9.648, 11.621], [4.473, 2.71, 3.526], [2.529, 0.218, 12.569], [13.78, 1.383, 12.906], [14.576, 10.413, 8.595], [12.455, 3.993, 8.219], [2.892, 8.09, 0.872], [6.642, 14.569, 4.932], [3.057, 0.217, 0.242], [6.348, 5.995, 14.454], [8.804, 3.396, 9.784], [9.034, 5.861, 6.698], [0.036, 6.869, 2.675], [8.286, 3.367, 3.838], [2.289, 12.269, 2.331], [3.421, 5.656, 12.915], [0.686, 1.809, 8.088], [10.918, 7.663, 3.637], [10.666, 14.378, 14.396], [5.825, 13.161, 13.43], [12.076, 5.254, 0.718], [10.124, 6.606, 10.137], [7.621, 9.025, 1.516], [2.427, 8.105, 7.704], [2.764, 9.407, 13.648], [10.942, 9.375, 7.948], [1.917, 13.057, 6.895], [14.069, 8.201, 5.568], [12.325, 11.309, 5.22], [12.216, 4.289, 4.595], [1.919, 6.09, 14.668], [3.441, 9.214, 4.443], [7.324, 11.724, 10.854], [12.979, 14.635, 6.203], [7.675, 5.995, 12.417], [5.56, 8.613, 10.146], [1.504, 4.897, 5.98], [5.953, 1.297, 10.985], [5.362, 3.895, 1.577], [3.336, 6.069, 6.915], [6.048, 3.216, 7.032], [0.597, 10.271, 13.534], [4.238, 12.627, 9.888], [3.183, 14.085, 3.518], [9.084, 9.388, 12.89], [5.677, 2.399, 13.067], [7.028, 0.422, 1.643], [11.577, 0.648, 10.045], [9.415, 11.59, 11.9], [11.134, 3.118, 0.831], [14.423, 2.161, 0.368], [6.833, 13.798, 7.125], [8.972, 11.176, 5.142], [2.827, 1.402, 8.987], [10.175, 11.358, 2.086], [8.964, 3.345, 14.616], [13.481, 13.73, 2.368], [0.302, 3.912, 11.322], [10.264, 0.234, 3.524]], "Te": [[6.578, 10.638, 4.745], [6.208, 6.164, 10.387], [9.306, 14.102, 10.159], [9.194, 12.761, 7.444], [2.475, 7.088, 11.028], [6.909, 7.274, 6.919], [12.868, 13.739, 13.314], [7.377, 10.037, 8.894], [13.681, 8.251, 13.087], [1.952, 4.824, 9.533], [8.41, 6.624, 1.091], [1.357, 10.643, 4.069], [13.338, 12.619, 9.163], [11.583, 10.001, 0.392], [2.163, 2.748, 0.441], [1.707, 5.065, 3.464], [11.366, 5.469, 12.033]]}}, "structure_relaxed_by_dft": {"cubic_cell_side_angstrom": 14.683, "positions_angstrom": {"Ge": [[4.722, 14.161, 11.543], [12.418, 0.556, 3.997], [10.839, 2.45, 8.848], [12.443, 5.988, 2.917], [2.338, 13.76, 9.041], [5.633, 0.437, 14.5], [6.367, 2.377, 5.056], [7.401, 2.678, 1.85], [13.045, 9.866, 6.856], [8.39, 3.786, 7.56], [13.167, 5.117, 10.29], [11.913, 8.407, 9.802], [0.599, 0.235, 6.232], [12.589, 9.31, 3.876], [11.05, 13.449, 1.829]], "Se": [[4.051, 9.58, 6.491], [6.87, 9.39, 14.141], [13.63, 9.951, 1.834], [1.323, 0.935, 4.016], [13.506, 2.709, 3.65], [9.868, 2.103, 6.69], [13.889, 7.193, 9.295], [0.571, 13.315, 10.61], [6.747, 8.019, 4.334], [12.317, 9.857, 11.662], [4.414, 2.727, 3.686], [2.719, 0.5, 12.382], [13.682, 1.419, 12.971], [14.621, 10.446, 8.49], [12.415, 4.122, 8.271], [3.082, 8.108, 0.849], [6.389, 14.641, 5.173], [3.116, 0.272, 0.107], [6.382, 5.787, 14.486], [8.914, 3.445, 9.867], [9.04, 5.951, 6.755], [0.005, 6.885, 2.579], [8.231, 3.377, 3.944], [2.182, 12.317, 2.25], [3.572, 5.801, 12.791], [0.67, 1.795, 8.065], [10.847, 7.69, 3.498], [10.584, 14.097, 14.242], [5.813, 13.068, 13.369], [12.077, 4.942, 0.792], [10.126, 6.925, 10.281], [7.804, 8.791, 1.534], [2.389, 8.238, 7.583], [2.959, 9.51, 13.664], [10.968, 9.541, 7.954], [1.93, 13.038, 6.819], [13.994, 8.189, 5.481], [12.321, 11.328, 5.121], [12.203, 4.413, 4.669], [2.058, 6.176, 14.552], [3.351, 9.126, 4.268], [7.342, 11.656, 10.743], [12.895, 14.59, 6.241], [7.567, 5.61, 12.379], [5.545, 8.489, 9.979], [1.367, 5.019, 5.951], [6.241, 1.235, 11.003], [5.303, 3.846, 1.712], [3.236, 6.151, 6.861], [6.083, 3.328, 7.209], [0.781, 10.356, 13.644], [4.316, 12.626, 9.798], [3.089, 14.142, 3.424], [8.557, 8.895, 12.599], [5.859, 2.356, 13.068], [6.858, 0.31, 1.815], [11.723, 0.649, 10.071], [9.315, 11.023, 11.891], [11.01, 2.932, 1.352], [14.479, 2.025, 0.458], [6.804, 13.926, 7.35], [8.81, 11.324, 5.041], [2.822, 1.412, 8.943], [10.108, 11.296, 2.094], [8.991, 3.03, 0.105], [13.357, 13.772, 2.376], [0.283, 3.974, 11.307], [10.121, 0.216, 3.516]], "Te": [[6.492, 10.579, 4.553], [6.152, 6.033, 10.327], [9.535, 13.923, 10.213], [9.107, 12.736, 7.5], [2.468, 7.147, 10.935], [6.827, 7.25, 6.807], [12.889, 13.71, 13.331], [7.349, 9.962, 8.769], [13.829, 8.374, 13.055], [1.919, 4.859, 9.501], [8.528, 6.359, 1.032], [1.336, 10.639, 3.975], [13.354, 12.635, 9.122], [11.539, 10.044, 0.324], [2.189, 2.733, 0.416], [1.61, 5.067, 3.433], [11.403, 5.73, 12.116]]}}, "run_times": ["melt and quench on a learned NEP in LAMMPS, and an anneal on PET-MAD-S 1.6, 6 runs (100 atoms): 635 to 1,607 s each on 4 vCPUs (AMD EPYC, Intel Xeon).", "r²SCAN+rVV10 relaxation in VASP, 6 runs (100 atoms): 881 to 2,766 s each on 16 vCPUs (AMD EPYC).", "r²SCAN response to a field in VASP, 4 runs (100 atoms): 2,688 to 4,163 s each on 16 vCPUs (AMD EPYC).", "r²SCAN+rVV10 force constants in VASP, 4 runs (100 atoms): 516 to 1,715 s each on 16 vCPUs (AMD EPYC, Intel Xeon).", "r²SCAN+rVV10 elastic constants in VASP, 6 runs (100 atoms): 985 to 2,025 s each on 16 vCPUs (AMD EPYC).", "HSE06 levels in VASP, 4 runs (100 atoms): 237 to 325 s each on 16 vCPUs (AMD EPYC).", "r²SCAN optical spectrum in VASP, 4 runs (100 atoms): 636 to 1,397 s each on 16 vCPUs (AMD EPYC)."]}